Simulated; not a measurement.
{"formula": "Rb2TiBr6", "space_group": "Fm-3m", "property": "Bader charges", "method": {"name": "r²SCAN+rVV10, with Bader's analysis of the density", "program": "our DFT code", "known_error": "In our tests on over 100 crystals, our DFT code's and VASP's mean charges of an element differed by 0.01 e in the median, and by about 0.3 e at most, in perchlorates, where our DFT code's match a calculation with all the electrons."}, "notes": ["A Bader charge is not an oxidation state: in a salt it's usually smaller, and in an alloy it also counts how the atoms share the space.", "Our own script averages the atoms' charges, and gives any maximum of the density on a bond between two like atoms of a non-metal or metalloid to those atoms.", "The remaining notes are on the crystal's structure and ground state.", "The gap of a halide in r²SCAN+rVV10 is typically 25 to 35% too narrow, by our tests."], "values": {"mean_charges_e": {"Rb": 0.87, "Ti": 1.95, "Br": -0.61}, "mean_basin_volumes_Å3": {"Rb": 28.0, "Ti": 9.0, "Br": 35.9}}, "structure": {"cell": {"a": 10.394}, "sites": [["Rb", "8c", 0.25, 0.25, 0.25], ["Ti", "4a", 0, 0, 0], ["Br", "24e", 0.2416, 0, 0]], "relaxed_in": "r²SCAN+rVV10", "starting_structure": "a calculated one from the Materials Cloud three-dimensional crystals database, as copied in the data set Massive Atomic Diversity"}, "ground_state": {"method": "r²SCAN+rVV10", "program": "our DFT code", "energy_above_hull_meV_per_atom": 0, "magnetic_order": "none"}, "run_times": {"this_property": ["Our DFT code, r²SCAN+rVV10 single point with Bader charges (9 atoms, 5×5×5 k-mesh): 14 s on 4 vCPUs (AMD EPYC)."]}}